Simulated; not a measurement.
{"formula": "AgPuH2Cl8", "space_group": "P-1", "property": "orbital make-up of the electronic states", "method": {"name": "r²SCAN+rVV10, with Löwdin's projections of the states", "program": "our DFT code", "known_error": "In our tests on 61 crystals, our DFT code and VASP agreed within 0.05 eV on a centre and 1 point on a share nine times in ten, but another choice of orbitals often changes a share by 10 to 60% of itself, and typically moves a centre by 0.1 eV, or by 0.3 for an early metal's d and 0.7 for a metal's p."}, "notes": ["Our DFT code projects the states on free atoms' orbitals, made orthogonal by Löwdin's method, and our own script averages over energy, so counts and shares are approximate.", "A shell's centre is the mean energy of the middle 80% of its filled states, over all its element's atoms, and its marks are the means around their 10% and 90% points. Its count includes its share of the bonds, so a formally empty shell has one too.", "Energies are from the valence-band top, and states are counted down to −12 eV, or −17 for Pu 6d and Cl 3p. A shell may have gaps between its marks, so its centre is a mean and needn't be a level. Weight in a distant band can pull a mark far out, and the centre too.", "In reality the 5f states of Pu are much changed by spin–orbit coupling and by correlation, which are left out, so their figures are only a rough guide.", "The shares of the highest filled and the lowest empty state are means over any states that are degenerate with them. Those within 0.3 eV can differ, since a flatter band nearby can outweigh that state.", "The rest of the states lies in shells that aren't named, such as most elements' outer s, or in no orbital, as between the atoms. Most metals' empty p shells aren't projected on, so their neighbours' counts and shares take in part of that weight.", "The d shell of Pu is wide enough to take in part of the neighbours' states, so its weight in the filled states can be too high.", "The remaining notes are on the crystal's structure and ground state.", "A partly filled 5f shell has several states in r²SCAN, and a calculation can end in one that is up to 0.1 eV per atom above the lowest, with another gap and another ranking of the magnetic orders.", "r²SCAN puts the filled 5f levels of plutonium too high and the empty ones too low, so the real gap may be much wider than r²SCAN's, as it was by 1.5 to 2 eV in our tests of three dioxides.", "With spin–orbit coupling a gap in r²SCAN+rVV10 is usually too narrow, so it needn't be nearer the real one than the gap without.", "r²SCAN+rVV10 can choose the wrong magnetic order, or give one to a crystal that really has none."], "caution": "The crystal's structure or ground state is in some doubt; see the notes after the results.", "values": {"filled_shells": {"Ag 4d": {"electrons_per_atom": 9.6, "centre_eV": -3.0, "lower_mark_eV": -4.3, "upper_mark_eV": -0.9}, "Pu 6d": {"electrons_per_atom": 2.3, "centre_eV": null, "lower_mark_eV": null, "upper_mark_eV": -1.8}, "Pu 5f": {"electrons_per_atom": 4.9, "centre_eV": -1.06, "lower_mark_eV": -2.1, "upper_mark_eV": -0.1}, "H 1s": {"electrons_per_atom": 0.4, "centre_eV": -5.19, "lower_mark_eV": -5.3, "upper_mark_eV": -4.6}, "Cl 3p": {"electrons_per_atom": 5.3, "centre_eV": -1.97, "lower_mark_eV": -4.1, "upper_mark_eV": -0.6}}, "shares_within_0.3_eV_of_the_valence_band_top_percent": {"Cl 3p": 54, "Pu 5f": 30, "Ag 4d": 14, "the rest": 1}, "shares_within_0.3_eV_of_the_conduction_band_bottom_percent": {"Cl 3p": 58, "Ag 4d": 30, "Pu 5f": 10, "the rest": 2}, "shares_of_the_highest_filled_state_percent": {"Cl 3p": 71, "Ag 4d": 25, "Pu 5f": 3, "the rest": 1}, "shares_of_the_lowest_empty_state_percent": {"Cl 3p": 50, "Ag 4d": 27, "Pu 5f": 21, "the rest": 2}, "other_spins_edge_below_the_valence_band_top_eV": 0.03, "other_spins_edge_above_the_conduction_band_bottom_eV": 1.79, "top_and_bottom_have_opposite_spins": false}, "structure": {"cell": {"a": 6.125, "b": 6.587, "c": 7.163, "alpha": 89.43, "beta": 89.77, "gamma": 87.9}, "sites": [["Ag", "1a", 0, 0, 0], ["Pu", "1b", 0, 0, 0.5], ["H", "2i", 0.2655, 0.3577, 0.1786], ["Cl", "2i", 0.2482, 0.835, 0.2427], ["Cl", "2i", 0.2495, 0.838, 0.7586], ["Cl", "2i", 0.2429, 0.3074, 0.4917], ["Cl", "2i", 0.2624, 0.3509, -0.0032]], "relaxed_in": "r²SCAN+rVV10", "starting_structure": "a calculated one from the Alexandria database"}, "ground_state": {"method": "r²SCAN+rVV10", "program": "our DFT code", "energy_above_hull_meV_per_atom": 33, "magnetic_order": "ferrimagnetic", "kind_of_order_is_decided_in_this_method": false}, "notes_on_the_results": {"notes": ["Part of Pu 6d lies far down, among the s bands, which pull its lower mark down to −14.5 eV, and can pull its centre too, which comes out at −5.45 eV, so neither is given as a value.", "The remaining notes are on the crystal's structure and ground state.", "The ground state's moments on plutonium are the spins alone, without the orbital moments that spin–orbit coupling brings. The real moments on plutonium, and their order, may be quite different, or they may vanish.", "The magnetic order is undecided, since the lowest states are too close to rank with confidence."]}, "run_times": {"this_property": ["Our DFT code, r²SCAN+rVV10 single point with density of states (12 atoms, 100 k-points, 648-point k-mesh for the density of states, spin-polarised): 2.1 min on 16 vCPUs (Intel Xeon)."]}}